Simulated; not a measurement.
{"formula": "SrAu6InSb2", "space_group": "Cmcm", "property": "relaxed structure and formation energy", "method": {"name": "r²SCAN", "program": "dft", "known_error": "On compounds other than oxides and halides in our tests, it missed measured formation enthalpies by 0.06 eV per atom and volumes by 1.6% on average. Its competing phases and elements may have used any of our builds. Put on one zero, their energies agreed within 0.13 meV per atom in nine of ten, but about one magnetic run in fifty ended in another state."}, "notes": ["The values with spin–orbit coupling rest on a further run, with no atom moved. All the others leave it out.", "The hull is built from a list of measured and predicted phases of these elements, in the same method. Most of those were relaxed by a learned potential and then loosely by DFT, which in a few left the potential's cell as it was.", "In our tests the cohesive energies of 22 transition metals missed by 0.4 eV per atom on average, and a compound carries its elements' errors in proportion.", "The states at the Fermi level are averaged over about 0.1 eV.", "A label such as Au1 counts that element's sites, in the structure's order.", "Our list of phases has no other structure of this formula, so none was compared."], "structure": {"cell": {"a": 12.035, "b": 16.353, "c": 4.798}, "sites": [["Sr", "4c", 0, 0.2186, 0.25], ["Au", "8g", 0.1161, 0.4113, 0.25], ["Au", "8g", 0.1767, 0.7342, 0.25], ["Au", "8g", 0.2528, 0.0758, 0.25], ["In", "4c", 0, 0.6008, 0.25], ["Sb", "8g", 0.1496, 0.8955, 0.25]], "relaxed_in": "r²SCAN", "before_relaxation": {"source": "a calculated one from the Alexandria database", "space_group": "Cmcm", "cell": {"a": 12.073, "b": 16.293, "c": 4.849}, "sites": [["Sr", "4c", 0, 0.2214, 0.25], ["Au", "8g", 0.1188, 0.4078, 0.25], ["Au", "8g", 0.1779, 0.7308, 0.25], ["Au", "8g", 0.2462, 0.0705, 0.25], ["In", "4c", 0, 0.591, 0.25], ["Sb", "8g", 0.1441, 0.894, 0.25]]}}, "values": {"formation_energy_eV_per_atom": -0.321, "energy_above_hull_meV_per_atom": 52, "cohesive_energy_eV_per_atom": 3.3, "band_gap_eV": 0.0, "states_at_fermi_level_per_eV_per_atom": 0.24, "unenhanced_sommerfeld_coefficient_mJ_per_K2_per_mol_of_atoms": 0.57, "density_g_per_cm3": 11.45, "volume_Å3_per_atom": 23.61, "magnetic_order": "none", "formation_energy_with_spin_orbit_eV_per_atom": -0.316, "band_gap_with_spin_orbit_eV": 0.0, "states_at_fermi_level_with_spin_orbit_per_eV_per_atom": 0.25, "dimensions_of_bonding": 3, "is_polar": false, "nearest_neighbours_Å": {"Au–Sb": 2.66, "Au–Au": 2.73, "Au–In": 2.78, "Sr–Au": 3.3}, "neighbours": {"Sr": "10 Au at 3.30 to 3.90 Å, 4 Sb at 3.53 Å and 2 In at 3.80 Å", "Au1": "3 In (2 at 2.78 and 1 at 3.40 Å), 6 Au at 2.79 to 3.46 Å, 1 Sb at 2.83 Å and 1 Sr at 3.45 Å", "Au2": "1 Sb at 2.66 Å, 5 Au (1 at 2.73, 2 at 3.02 and 2 at 3.46 Å), 1 In at 3.05 Å and 2 Sr at 3.30 Å", "Au3": "6 Au at 2.73 to 3.45 Å, 3 Sb (2 at 2.74 and 1 at 3.20 Å), 1 In at 3.00 Å and 1 Sr at 3.84 Å", "In": "10 Au at 2.78 to 3.40 Å", "Sb": "5 Au (4 at 2.66 to 2.83 and 1 at 3.20 Å) and 2 Sr at 3.53 Å"}, "shortest_distances_of_other_pairs_Å": {"Sb–Sb": 3.6}, "lowest_mixture_of_other_formulas": [{"formula": "Au2InSb", "space_group": "P-6m2", "share_of_atoms": 0.4, "formation_energy_eV_per_atom": -0.167, "structure_is_by_analogy": true}, {"formula": "SrAuSb", "space_group": "P6_3/mmc", "share_of_atoms": 0.3, "formation_energy_eV_per_atom": -1.019}, {"formula": "Au", "share_of_atoms": 0.3}], "energy_above_that_mixture_meV_per_atom": 52}, "notes_on_the_results": {"notes": ["DFT reaches this structure both by itself and after a learned potential has taken the relaxation's first steps. No distortion of lower symmetry was looked for, except any that an order of spins or orbitals brings, so the crystal may be unstable against one.", "The formation energy is relative to fcc Sr (ferromagnetic in r²SCAN, unlike the real metal; the moments lower that metal by about 8 meV per Sr atom), fcc Au, tetragonal In and rhombohedral Sb.", "No lower state came from starting with parallel spins."]}, "run_times": {"relaxation_and_ground_state": ["The learned potential PET-MAD, first guess at the structure, which DFT may not use (20 atoms): 22 s on 4 vCPUs (AMD EPYC).", "r²SCAN single point, 3 runs (20 atoms): from 41 s (24 k-points, spin-polarised) to 48 s (72 k-points, light settings) on 4 vCPUs (Intel Xeon), summing to 2.2 min.", "r²SCAN single point, 3 runs (20 atoms): from 14 s to 35 s (both of those: 72 k-points, spin-polarised, light settings) on 16 vCPUs (Intel Xeon), summing to 75 s.", "r²SCAN relaxation, 3 runs (20 atoms): from 23 s (40 k-points, 5 steps) to 39 s (180 k-points, 5 steps) on 16 vCPUs (Intel Xeon), summing to 1.7 min.", "r²SCAN single point with band energies (20 atoms, 120 k-points, bands at 102 k-points): 72 s on 16 vCPUs (Intel Xeon).", "r²SCAN single point with density of states (20 atoms, 54 k-points, 432-point k-mesh for the density of states): 32 s on 16 vCPUs (Intel Xeon).", "r²SCAN+SOC single point with density of states (20 atoms, 54 k-points, 432-point k-mesh for the density of states): 2.3 min on 16 vCPUs (Intel Xeon).", "Together these used 2.0 vCPU-hours."]}}